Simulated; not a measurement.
{"material": "amorphous Ge₂₀Sb₁₄Se₆₆", "nominal_atomic_percent": {"Ge": 20.0, "Sb": 14.0, "Se": 66.0}, "how_its_cells_were_made": "A learned potential (a NEP) cooled 6 melts of about 100 atoms (starting temperature 1200 K) at 0.7 K/ps, under 0.3 GPa, and another, PET-MAD, annealed them. VASP, in r²SCAN+rVV10 without spin, then relaxed each glass's atoms and volume at 0 K. The melts were cooled under a load, which was chosen to bring six trial glasses near their measured densities. So fast a quench leaves more disorder than a real glass has, and the composition may really crystallise or unmix.", "cell": "Number 6 of 6. One cell's values scatter about the glass's.", "atoms_in_the_cell": {"Ge": 20, "Sb": 14, "Se": 66}, "structure": {"method": "A learned potential's quench, last relaxed in r²SCAN+rVV10 by our DFT code.", "cubic_cell_side_angstrom": 14.666, "positions_angstrom": {"Ge": [[11.88, 1.09, 9.47], [0.25, 8.52, 11.14], [11.62, 11.64, 3.08], [3.11, 2.97, 12.9], [2.75, 3.03, 5.62], [6.01, 3.89, 12.58], [14.47, 10.7, 2.27], [4.68, 6.43, 5.73], [8.91, 3.5, 2.33], [0.14, 1.8, 11.49], [0.23, 5.12, 12.78], [4.61, 6.43, 0.18], [8.69, 10.59, 4.78], [4.22, 12.76, 0.73], [10.18, 12.67, 11.28], [2.03, 8.37, 4.02], [8.38, 5.18, 10.38], [5.77, 9.39, 0.75], [7.24, 4.15, 4.9], [13.24, 10.99, 11.05]], "Sb": [[12.05, 8.09, 5.8], [12.49, 14.48, 6.19], [6.83, 12.15, 13.43], [2.84, 11.14, 7.44], [5.9, 11.64, 6.27], [12.32, 4.21, 0.98], [7.53, 7.72, 12.48], [0.77, 0.91, 4.01], [5.09, 3.85, 8.43], [5.18, 12.44, 9.9], [1.13, 12.81, 14.06], [9.64, 0.08, 3.55], [11.53, 6.09, 8.79], [0.86, 5.37, 3.04]], "Se": [[2.88, 2.59, 7.95], [10.85, 11.49, 5.39], [0.32, 4.03, 10.67], [6.05, 7.44, 1.98], [3.53, 12.3, 13.14], [12.37, 5.58, 6.38], [12.63, 8.77, 11.64], [9.52, 3.52, 4.64], [4.53, 10.04, 9.05], [7.65, 3.02, 11.18], [8.71, 13.8, 12.74], [4.15, 8.67, 5.09], [2.33, 1.0, 11.87], [7.05, 6.4, 5.6], [9.89, 5.12, 0.92], [1.55, 7.11, 12.5], [9.84, 6.41, 11.71], [3.91, 6.15, 7.91], [9.9, 12.71, 1.9], [2.3, 13.97, 1.44], [7.18, 12.3, 4.11], [0.39, 3.2, 5.28], [13.01, 5.97, 2.7], [11.94, 2.08, 7.35], [9.96, 7.26, 4.45], [0.41, 14.25, 6.19], [7.29, 10.42, 11.05], [1.19, 10.57, 4.2], [7.59, 9.72, 6.7], [12.8, 11.44, 8.73], [3.79, 4.76, 4.27], [0.83, 10.36, 0.2], [12.19, 12.46, 12.55], [0.74, 6.8, 5.22], [2.92, 13.33, 8.65], [0.94, 10.81, 11.26], [14.62, 10.1, 7.86], [4.27, 10.75, 1.99], [9.13, 8.99, 3.08], [7.93, 10.32, 0.26], [10.47, 13.84, 9.21], [6.14, 2.63, 6.31], [12.38, 9.53, 2.34], [4.77, 8.59, 13.4], [10.72, 8.4, 8.04], [9.49, 1.43, 1.35], [11.43, 1.36, 12.86], [12.1, 0.95, 3.89], [13.67, 1.73, 13.59], [1.95, 7.54, 1.83], [0.27, 7.95, 8.78], [6.29, 13.86, 0.81], [4.02, 4.68, 11.5], [1.5, 3.92, 14.42], [12.69, 5.58, 13.43], [5.05, 2.22, 13.98], [9.39, 4.6, 8.35], [6.57, 3.83, 2.63], [11.16, 2.74, 11.0], [13.61, 12.88, 2.66], [3.34, 1.16, 4.3], [9.5, 10.62, 10.29], [6.9, 5.5, 14.05], [6.51, 6.68, 10.3], [14.04, 0.19, 9.98], [6.79, 13.27, 8.05]]}}, "density": {"method": "The volume that VASP's r²SCAN+rVV10 gave after the learned potential's quench.", "known_error": "It was about 4% under the measured density in 32 chalcogenide glasses and films.", "g_per_cm3": 4.41}, "thermal_conductivity": {"method": "Calculated by the harmonic theory of Allen and Feldman, in r²SCAN+rVV10 without spin, by our plane-wave PAW DFT code. That relaxed the cell's atoms again at its volume, to 0.003 eV/Å, and found its force constants by perturbation theory, at 300 eV and Γ. They were interpolated to 4×4×4 wavevectors, with the long-ranged forces of the Born charges. A mode's diffusivity sums its couplings to the others by the heat flux, and we gave that sum's delta function a Gaussian's standard deviation of 0.38 meV, which is four spacings of the lower half of the modes. The modes have Bose–Einstein statistics, and the structure is frozen at every temperature. Anharmonicity, the long free paths of sound waves, any electrons' heat and a film's interfaces are left out.", "known_error": "It usually reads low, and it failed its check on changes. For about 35 chalcogenide glasses and films at room temperature, it gave a median of about 0.75 of the measured value, and 0.6 to 1.15 for eight in ten. Most bulk selenides read about 0.7, as did Ge₂Sb₂Te₅, the best-measured film, while one laboratory's films and two Te-rich glasses mostly read high. It followed the changes among bulk Ge–Ga–Se glasses, but among like tellurides it did worse than assuming none. Other temperatures are unchecked, and many such glasses soften or crystallise below 600 K.", "at_300_k_w_per_m_k": 0.124, "along_x_y_and_z_at_300_k_w_per_m_k": [0.165, 0.114, 0.0939], "by_temperature_w_per_m_k": {"100 K": 0.112, "150 K": 0.119, "200 K": 0.122, "250 K": 0.123, "300 K": 0.124, "400 K": 0.125, "500 K": 0.126, "600 K": 0.126}}, "dielectric_response": {"method": "Perturbation theory in r²SCAN+rVV10 by our DFT code, on one shifted k-point, with the ions' part from the harmonic modes at Γ. One soft mode can dominate that part in a cell.", "known_error": "These weren't checked against measurements, and defect levels in a quenched cell's gap can inflate them. In 99 chalcogenide cells the electronic constant was a median 6% above that of a method in VASP, and the static one 9%.", "electronic_dielectric_constant": 6.93, "static_dielectric_constant": 11.5, "mean_born_charges_e": {"Ge": 2.33, "Sb": 2.56, "Se": -1.25}}, "run_times": ["r²SCAN+rVV10 relaxation, perturbation theory with a field and Allen–Feldman sums in our DFT code (100 atoms): 1,105 s on 16 vCPUs (AMD EPYC)."]}